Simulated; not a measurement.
{"formula": "GdPS", "space_group": "Pnma", "property": "magnetic ordering temperature, exchange couplings and magnons", "method": {"name": "r²SCAN fit to collinear orders' energies, with a classical Monte Carlo", "program": "The DFT code and UppASD 6.0.2", "known_error": "Our tests had too few crystals with such spins to give its error."}, "notes": ["These values belong to the calculated collinear order, which may well not be the real one, and another order would have others.", "The couplings are from the energies of collinear orders, with the relaxed crystal held. 26 runs were made, in cells of up to 48 atoms. The k-meshes have 18 to 36 points.", "The model leaves out anisotropy, which can hold a collinear order against a small gain.", "The Curie–Weiss temperature is much rougher than an ordering temperature, and can have the wrong sign where couplings compete.", "A coupling's neighbours are the number of such pairs that an atom of its first site has, on average.", "With the same couplings, quantum spins S would have mean-field and Curie–Weiss temperatures (S + 1)/S times as large as these classical ones.", "The model leaves out the spins' dipolar energy, which matters where they order at a few kelvin.", "An element's sites are numbered as they come in the structure.", "The remaining notes are on the crystal's structure and ground state.", "r²SCAN can choose the wrong magnetic order, or give one to a crystal that really has none."], "caution": "Some of these results are doubtful; see the notes after them.", "values": {"neel_temperature_K": null, "mean_field_temperature_K": null, "curie_weiss_temperature_K": -21, "model_keeps_the_order": false, "magnon_bandwidth_meV": null, "mean_spins_with_what_they_induce_μB": {"Gd1": 7.0, "Gd2": 7.0}, "chief_couplings": [{"pair": "Gd1–Gd2", "distance_Å": 3.84, "neighbours": 2, "spins": "half opposed", "J_meV": 0.1}, {"pair": "Gd1–Gd2", "distance_Å": 4.51, "neighbours": 2, "spins": "half opposed", "J_meV": 0.21}, {"pair": "Gd1–Gd2", "distance_Å": 5.45, "neighbours": 1, "spins": "parallel", "J_meV": -0.6}, {"pair": "Gd1–Gd2", "distance_Å": 5.6, "neighbours": 1, "spins": "opposed", "J_meV": -1.32}, {"pair": "Gd2–Gd2", "distance_Å": 4.65, "neighbours": 2, "spins": "half opposed", "J_meV": 0.27}, {"pair": "Gd2–Gd2", "distance_Å": 5.37, "neighbours": 2, "spins": "half opposed", "J_meV": -0.19}, {"pair": "Gd2–Gd2", "distance_Å": 5.44, "neighbours": 2, "spins": "opposed", "J_meV": -0.72}, {"pair": "Gd1–Gd1", "distance_Å": 5.39, "neighbours": 2, "spins": "opposed", "J_meV": -0.85}, {"pair": "Gd1–Gd1", "distance_Å": 5.44, "neighbours": 2, "spins": "opposed", "J_meV": -0.98}, {"pair": "Gd1–Gd1", "distance_Å": 5.65, "neighbours": 2, "spins": "half opposed", "J_meV": -1.66}]}, "structure": {"cell": {"a": 5.442, "b": 5.391, "c": 16.828}, "sites": [["Gd", "4c", 0.0133, 0.25, 0.1475], ["Gd", "4c", 0.4852, 0.25, 0.8621], ["P", "8d", 0.2011, 0.5408, 0.9971], ["S", "4c", 0.0096, 0.25, 0.317], ["S", "4c", 0.4865, 0.25, 0.6889]], "relaxed_in": "r²SCAN", "starting_structure": "a measured one from the Crystallography Open Database"}, "measured": ["The measured magnetic order is antiferromagnetic, by magnetisation, on a single crystal, at low temperature (a paper in Advanced Materials, 2024).", "The measured Néel temperature is about 7 K, by magnetisation, on a single crystal (a paper in Advanced Materials, 2024).", "A real order can be non-collinear, or repeat over a longer distance than any of the few arrangements that are calculated."], "ground_state": {"method": "r²SCAN", "program": "dft", "energy_above_hull_meV_per_atom": 0, "magnetic_order": "antiferromagnetic"}, "notes_on_the_results": {"notes": ["They are fitted to E = −Σ J e·e over pairs of unit vectors, so a positive J favours parallel spins. There are 16 couplings, out to 7.1 Å, which take in those of longer bonds. Of the couplings, 6 are too small to tell from none, and taken as none. The fit misses the energies by 0.13 meV per spin, where those energies span 5.2 meV per spin. So large a misfit could hide weak couplings that matter, so the results are rough.", "All of one atom's couplings add up to: Gd1 +4.38, Gd2 +2.16 meV. In such a sum each counts as positive where it favours this order. In the model, parallel spins lie 4.4 meV per spin above this order, with the structure held.", "Cooled in UppASD, the model ends in a spiral or canted state, 0.33 meV per spin below this order. That gain is 16.7% of the cooled state's energy. In that state the Gd1–Gd1 pairs at 5.39 Å that are opposed in this order have a mean cosine of −0.22, and the Gd1–Gd1 pairs at 5.65 Å that are parallel in this order have a mean cosine of −0.62.", "In a classical Monte Carlo (UppASD) the cooled state orders at 6.4 K, against 18 K in mean field. Since that state isn't the collinear order that was calculated, neither of its temperatures is given as a value.", "The remaining notes are on the crystal's structure and ground state.", "Learned potentials relaxed some other structures of this formula and put them higher, and DFT didn't calculate them, so one may still be lower.", "At its size, the gap in r²SCAN is typically 20 to 40% too narrow, by our tests, and can be under half the real one."]}, "run_times": {"this_property": ["r²SCAN single point, 26 runs (spin-polarised): from 16 s (24 atoms, 36 k-points) to 2.0 min (48 atoms, 30 k-points) on 16 vCPUs (AMD EPYC), summing to 17 min.", "UppASD, classical Heisenberg Monte Carlo temperature scan with the model's ground state (16 spins and 96 couplings per cell, supercells of some thousands of spins): 79 s on 16 vCPUs (AMD EPYC).", "Together these used 4.8 vCPU-hours."]}}